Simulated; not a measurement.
{"formula": "Ba2(CN2)Cl2", "space_group": "C2/m", "property": "phonon spectrum", "method": {"name": "harmonic phonons by finite displacements in r²SCAN+rVV10", "program": "The DFT code for the forces and phonopy 4.13 for the interpolation, with our own scripts for the force constants and sums", "known_error": "In our tests of r²SCAN on insulators without moments, the highest optical frequency at Γ, without any longitudinal shift, was typically 1.3% from the measured one (91 crystals) and the entropy at 298 K 1.2% (62), with nine in ten within about 6 and 4%, but one soft polar mode was 30% too low."}, "notes": ["The force constants are from frozen waves at 12 distinct wavevectors, on a superlattice that is at least 15 Å across.", "The LO–TO splitting is from Born charges and ε∞ found by perturbation theory with r²SCAN.", "The optical frequencies at Γ are without the shift of the longitudinal modes.", "The sums over the modes are given whether or not the crystal survives to each temperature, and leave out anharmonicity and thermal expansion.", "An instability between the calculated wavevectors could be missed, as could a weak one to a uniform strain.", "The Debye temperature is that of a Debye spectrum with the same mean frequency, and can lie far from the usual one, which rests on the sound waves.", "Wavevectors q are in the reciprocal axes of the conventional cell.", "The remaining notes are on the crystal's structure and ground state.", "The gap in r²SCAN+rVV10 is typically 20 to 30% too narrow, by our tests."], "caution": "Some of these results are doubtful; see the notes after them.", "structure": {"cell": {"a": 10.008, "b": 4.559, "c": 7.557, "beta": 97.31}, "sites": [["Ba", "4i", 0.3224, 0, 0.229], ["C", "2a", 0, 0, 0], ["N", "4i", 0.1119, 0, 0.9485], ["Cl", "4i", 0.3662, 0, 0.6519]], "relaxed_in": "r²SCAN+rVV10", "starting_structure": "a calculated one, made by putting other elements into a structure from the Materials Project or the Crystallography Open Database and relaxing it with the learned potential PET-OMat"}, "values": {"has_imaginary_modes": false, "highest_frequency_cm-1": 2086, "optical_frequencies_at_gamma_cm-1": [67, 68, 126, 128, 132, 135, 150, 165, 179, 180, 210, 233, 233, 247, 665, 669, 1288, 2013], "highest_longitudinal_frequency_at_gamma_cm-1": 2086, "frequencies_at_zone_boundary_cm-1": {"q = (0, 0, 1/2)": [28, 41, 52, 62, 72, 85, 126, 132, 148, 165, 176, 184, 191, 210, 234, 247, 268, 668, 669, 1288, 2020], "q = (1, 0, 0)": [32, 56, 66, 95, 98, 120, 122, 132, 133, 137, 163, 171, 197, 215, 216, 242, 272, 663, 669, 1289, 2082], "q = (1, 0, 1/2)": [45, 57, 59, 60, 115, 118, 130, 133, 134, 135, 170, 173, 196, 212, 216, 242, 271, 663, 668, 1289, 2073], "q = (1/2, 1/2, 1/2)": [46, 56, 60, 74, 109, 124, 128, 140, 143, 151, 159, 174, 183, 194, 230, 246, 285, 663, 672, 1288, 2017], "q = (1/2, 1/2, 0)": [54, 61, 76, 87, 103, 118, 124, 130, 147, 151, 165, 167, 185, 194, 230, 251, 284, 663, 673, 1288, 2017]}, "dispersion_cm-1": {"(ζ, 0, 0)": {"ζ = 0": [0, 0, 0, 67, 68, 126, 128, 132, 135, 150, 172, 179, 210, 231, 233, 247, 255, 666, 669, 1288, 2079], "ζ = 1/4*": [11, 19, 39, 68, 73, 123, 125, 131, 136, 148, 171, 177, 210, 219, 239, 248, 256, 665, 669, 1289, 2079], "ζ = 1/2*": [20, 37, 68, 71, 88, 113, 124, 131, 137, 143, 167, 176, 207, 212, 231, 247, 264, 664, 669, 1290, 2080], "ζ = 3/4*": [28, 51, 67, 90, 102, 111, 121, 131, 135, 138, 163, 174, 200, 215, 220, 244, 270, 663, 669, 1289, 2081], "ζ = 1": [32, 56, 66, 95, 98, 120, 122, 132, 133, 137, 163, 171, 197, 215, 216, 242, 272, 663, 669, 1289, 2082]}, "(0, ζ, 0)": {"ζ = 0": [0, 0, 0, 67, 68, 128, 132, 135, 146, 150, 165, 179, 180, 233, 233, 247, 278, 665, 673, 1288, 2013], "ζ = 1/4*": [24, 35, 63, 67, 91, 118, 126, 137, 140, 159, 163, 178, 182, 213, 230, 266, 270, 664, 673, 1288, 2008], "ζ = 1/2*": [54, 68, 72, 92, 104, 116, 122, 127, 141, 157, 164, 175, 180, 195, 219, 262, 280, 663, 672, 1288, 2016], "ζ = 3/4*": [61, 63, 91, 93, 96, 108, 120, 124, 138, 145, 165, 172, 189, 197, 217, 268, 269, 663, 670, 1288, 2054], "ζ = 1": [32, 56, 66, 95, 98, 120, 122, 132, 133, 137, 163, 171, 197, 215, 216, 242, 272, 663, 669, 1289, 2082]}, "(0, 0, ζ)": {"ζ = 0": [0, 0, 0, 67, 68, 126, 128, 132, 150, 164, 175, 179, 185, 210, 233, 247, 270, 668, 669, 1288, 2020], "ζ = 1/8*": [10, 13, 19, 66, 67, 123, 126, 132, 150, 164, 176, 179, 186, 210, 233, 247, 270, 668, 669, 1288, 2020], "ζ = 1/4*": [19, 25, 39, 63, 65, 112, 126, 132, 149, 165, 176, 181, 188, 210, 233, 247, 269, 668, 669, 1288, 2020], "ζ = 3/8*": [25, 35, 53, 61, 63, 97, 126, 132, 148, 165, 176, 183, 190, 210, 234, 247, 269, 668, 669, 1288, 2020], "ζ = 1/2": [28, 41, 52, 62, 72, 85, 126, 132, 148, 165, 176, 184, 191, 210, 234, 247, 268, 668, 669, 1288, 2020]}}, "density_of_states": {"bin_width_cm-1": 200, "percent_of_modes": [64, 17, 0, 10, 0, 0, 5, 0, 0, 0, 5]}, "mean_frequency_cm-1": 340, "mean_frequency_by_element_cm-1": {"Ba": 93, "C": 843, "N": 535, "Cl": 140}, "debye_temperature_of_the_mean_frequency_K": 652, "widest_gap_cm-1": 718, "branch_groups": [{"branches": 17, "range_cm-1": [0, 285], "kinetic_energy_percent": {"Ba": 35, "Cl": 35, "N": 24}}, {"branches": 2, "range_cm-1": [662, 673], "kinetic_energy_percent": {"C": 67, "N": 33}}, {"branches": 1, "range_cm-1": [1288, 1290], "kinetic_energy_percent": {"N": 100}}, {"branches": 1, "range_cm-1": [2008, 2086], "kinetic_energy_percent": {"C": 71, "N": 29}}], "zero_point_energy_meV_per_atom": 63.2, "vibrational_free_energy_meV_per_atom": {"50 K": 62, "100 K": 58, "200 K": 40, "298 K": 12, "600 K": -110, "1000 K": -327}, "vibrational_entropy_J_per_K_mol_atoms": {"50 K": 4.2, "100 K": 11.6, "200 K": 23.1, "298 K": 30.9, "600 K": 46.0, "1000 K": 57.9}, "isochoric_heat_capacity_J_per_K_mol_atoms": {"50 K": 7.3, "100 K": 14.0, "200 K": 18.6, "298 K": 20.4, "600 K": 22.7, "1000 K": 23.8}, "isochoric_specific_heat_at_298_K_J_per_g_K": 0.37, "mean_on_site_force_constant_N_per_m": {"Ba": 89, "C": 843, "N": 463, "Cl": 44}, "rms_displacement_along_one_axis_at_298_K_Å": null, "rms_displacement_along_one_axis_at_0_K_Å": {"Ba": 0.042, "C": 0.061, "N": 0.068, "Cl": 0.063}, "rms_displacement_by_axis_at_298_K_Å": null}, "ground_state": {"method": "r²SCAN+rVV10", "program": "dft", "energy_above_hull_meV_per_atom": 0, "magnetic_order": "none"}, "notes_on_the_results": {"notes": ["The zone's boundary is listed only where a wave doubles the cell. The softest mode there has 76% of its kinetic energy on Ba and 13% on Cl, and moves the atoms mostly along b.", "In the interpolation, a few waves near zero frequency give 11% of the atoms' mass-weighted mean square displacement when warm. So the displacements at 298 K are unsettled and may be far off, and those at 0 K and the sums at 50 to 200 K are less sure than the rest.", "The dispersion's lines are in the reciprocal axes of the conventional cell, and run from Γ up to the wave that doubles the primitive cell. A point with * is interpolated, which is least sure for the lowest branches, and can make a real mode imaginary. At ζ = 0 the longitudinal modes have their shift for that direction. Here the interpolation may well make the lowest modes too soft."]}, "run_times": {"this_property": ["r²SCAN+rVV10 single point, 65 runs: from 9 s (7 atoms, 72 k-points) to 54 s (14 atoms, 36 k-points) on 4 vCPUs, summing to 29 min.", "r²SCAN+rVV10 single point, 52 runs: from 5 s (21 atoms, 24 k-points) to 44 s (42 atoms, 12 k-points) on 16 vCPUs, summing to 17 min.", "r²SCAN DFPT permittivity and Born charges with their ground state (7 atoms, 60 k-points, further k-points of its own for the field's response): 9 s on 16 vCPUs (Intel Xeon).", "phonopy, phonon spectrum and thermal properties from given force constants (7 atoms): 4 s on 4 vCPUs (Intel Xeon).", "phonopy, phonon density of states from given force constants (7 atoms): 3 s on 4 vCPUs (Intel Xeon).", "phonopy, phonon dispersion from given force constants (7 atoms): 2 s on 4 vCPUs (Intel Xeon).", "Together these used 6.4 vCPU-hours."]}}